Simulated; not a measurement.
{"material": "amorphous Ta₀.₈Si₀.₂O₁.₄₆N₀.₆₃ on Si", "family": "amorphous insulators on silicon, germanium and other cubic channels", "design": {"channel": "Si", "host": "Ta", "guest": "Si", "share": 0.2, "nitrogen": 0.3}, "what": "one periodic stack of amorphous Ta₀.₈Si₀.₂O₁.₄₆N₀.₆₃ and Si(001), with two interfaces", "formula": "Ta28N26O61Si95", "method": "A stack is periodic, with two abrupt interfaces on Si(001), and has no native oxide, interlayer, hydrogen or fixed charge. The insulator has just enough extra anions to take the electrons of the faces' cut bonds. The insulator was melted and quenched between the faces by the learned potential PET-MAD, with every mass set to 25 u, under restraints that keep the channel whole, its back bonds free of anions, the anions apart and the film unpolarised. Then r²SCAN relaxed it for up to about eight steps at one k-point, with the channel's inner planes held, and lined up the two sides by the potentials at their atoms. The insulator's edges are medians over 6 cells of the glass alone, which PET-MAD quenched and r²SCAN relaxed. They are from PBE0 with 1/ε∞ of exact exchange, in one snapshot of PET-MAD's zero-point and 300 K vibrations. The channel's edges are HSE06's at r²SCAN's lattice, with the valence edge raised as spin–orbit coupling raises r²SCAN's. The code is our DFT code, but for the channel's lattice and spin–orbit shift and the glass's ε∞, which are VASP's.", "check_against_measurements": {"summary": "This method failed its check, against internal photoemission from one group on 12 channels and photoemission from seven groups on silicon. Between channels, a change in the insulator's conduction edge over the channel's valence edge was 0.68 eV off (root mean square), where 0.5 was allowed and predicting no change gives 0.70. A change of insulator was 0.69 eV off for electrons, against 0.64, and 0.87 for holes, against 0.92. Without silica, both were about twice as far off as predicting no change. Against internal photoemission, the conduction edges of insulators other than silica lay 0.5 eV too low on silicon, on average, and 0.5 eV too high on germanium. Barriers for holes were 0.7 eV too high on average, and Al₂O₃'s and HfO₂'s on silicon 0.9 to 2.3 eV too high. Nine of the alloy channels weren't compared, SiGe among them. The channel's gap, which the barrier for electrons subtracts, is unchecked, as are the density, the permittivity and the bonds.", "properties": {}}, "caveats": ["The potential feels no long-range field, and it sets where the ions near the interface end up, and so the interface's dipole. Melting eight pairs again in r²SCAN moved their mean barriers by up to 0.7 eV, and the standard errors leave that out.", "A stack has a gap if r²SCAN gives it over 0.3 eV at its one k-point. The others are averaged in, and the mean is unsound if they are the majority.", "By our own rule, a cell is partly crystallised if its cations' strongest Bragg peak is over half a perfect crystal's. Glassy ones have 0.15 to 0.4 of it, and some lie between.", "The hybrid's gaps of these glasses can miss those of real films by about 2 eV either way. Silica's is 9.9 eV against a measured 8.9 (Afanas'ev and Stesmans, 2000)."], "against_photoemission": "This very pair wasn't compared. In the check's Ta₂O₅ on Si, the barrier for holes is 0.53 eV above one group's measured value. Nitrogen moves the valence edge, and this design may miss by another amount.", "this_stack": {"electron_barrier_ev": 0.397, "hole_barrier_ev": 2.615, "r2scan_gap_at_one_k_point_ev": 0.814}, "mean_of_all_stacks": {"electron_barrier_ev": 0.299, "hole_barrier_ev": 2.713, "percent_with_a_gap": 70.0}, "partly_crystallised": false, "strongest_bragg_peak_of_the_cations": 0.262, "mean_atom_of_the_channel_faces": {"bonds_to_insulator_anions": 2.0, "bonds_to_insulator_cations": 0.188, "bonds_along_the_face": 0.0, "share_with_under_four_bonds": 0.0}, "largest_force_left_ev_angstrom": 0.093, "quench_ps": 13.8, "structure_from_learned_potential": {"lattice_angstrom": [[10.88, 0.0, 0.0], [0.0, 10.88, 0.0], [0.0, 0.0, 31.398]], "sites_fractional": [["Si", 0.9783, 0.9912, 0.4361], ["Si", 0.269, 0.2712, 0.4274], ["Si", 0.9665, 0.5102, 0.438], ["Si", 0.2875, 0.7774, 0.4311], ["Si", 0.4965, 0.9851, 0.4332], ["Si", 0.7755, 0.2966, 0.4354], ["Si", 0.4675, 0.4764, 0.44], ["Si", 0.7761, 0.7713, 0.4344], ["Si", 0.1159, 0.39, 0.3943], ["Si", 0.3858, 0.1286, 0.3887], ["Si", 0.127, 0.8814, 0.3933], ["Si", 0.3774, 0.6199, 0.3914], ["Si", 0.6179, 0.3813, 0.3929], ["Si", 0.8698, 0.1332, 0.3933], ["Si", 0.6307, 0.8741, 0.3907], ["Si", 0.8735, 0.6335, 0.3871], ["Si", 0.0012, 0.2533, 0.3492], ["Si", 0.2516, 0.0035, 0.3476], ["Si", 0.0059, 0.7557, 0.347], ["Si", 0.2472, 0.5012, 0.3478], ["Si", 0.5062, 0.2543, 0.3461], ["Si", 0.7519, 0.0042, 0.3477], ["Si", 0.5034, 0.7469, 0.3477], ["Si", 0.7458, 0.5022, 0.3476], ["Si", 0.125, 0.125, 0.3032], ["Si", 0.375, 0.375, 0.3032], ["Si", 0.125, 0.625, 0.3032], ["Si", 0.375, 0.875, 0.3032], ["Si", 0.625, 0.125, 0.3032], ["Si", 0.875, 0.375, 0.3032], ["Si", 0.625, 0.625, 0.3032], ["Si", 0.875, 0.875, 0.3032], ["Si", 0.0, 0.0, 0.2599], ["Si", 0.25, 0.25, 0.2599], ["Si", 0.0, 0.5, 0.2599], ["Si", 0.25, 0.75, 0.2599], ["Si", 0.5, 0.0, 0.2599], ["Si", 0.75, 0.25, 0.2599], ["Si", 0.5, 0.5, 0.2599], ["Si", 0.75, 0.75, 0.2599], ["Si", 0.125, 0.375, 0.2166], ["Si", 0.375, 0.125, 0.2166], ["Si", 0.125, 0.875, 0.2166], ["Si", 0.375, 0.625, 0.2166], ["Si", 0.625, 0.375, 0.2166], ["Si", 0.875, 0.125, 0.2166], ["Si", 0.625, 0.875, 0.2166], ["Si", 0.875, 0.625, 0.2166], ["Si", 0.0, 0.25, 0.1733], ["Si", 0.25, 0.0, 0.1733], ["Si", 0.0, 0.75, 0.1733], ["Si", 0.25, 0.5, 0.1733], ["Si", 0.5, 0.25, 0.1733], ["Si", 0.75, 0.0, 0.1733], ["Si", 0.5, 0.75, 0.1733], ["Si", 0.75, 0.5, 0.1733], ["Si", 0.125, 0.125, 0.1299], ["Si", 0.375, 0.375, 0.1299], ["Si", 0.125, 0.625, 0.1299], ["Si", 0.375, 0.875, 0.1299], ["Si", 0.625, 0.125, 0.1299], ["Si", 0.875, 0.375, 0.1299], ["Si", 0.625, 0.625, 0.1299], ["Si", 0.875, 0.875, 0.1299], ["Si", 0.007, 0.9958, 0.087], ["Si", 0.2479, 0.246, 0.0854], ["Si", 0.0034, 0.4986, 0.086], ["Si", 0.2526, 0.7453, 0.0883], ["Si", 0.4993, 0.002, 0.0832], ["Si", 0.7507, 0.2492, 0.0861], ["Si", 0.5044, 0.4978, 0.0862], ["Si", 0.7426, 0.7548, 0.0869], ["Si", 0.1285, 0.3727, 0.0413], ["Si", 0.359, 0.116, 0.0386], ["Si", 0.1218, 0.8564, 0.0447], ["Si", 0.3814, 0.6285, 0.0453], ["Si", 0.622, 0.3682, 0.041], ["Si", 0.888, 0.1288, 0.046], ["Si", 0.6307, 0.8799, 0.0387], ["Si", 0.8637, 0.6211, 0.0474], ["Si", 0.9792, 0.2701, 0.9969], ["Si", 0.2512, 0.954, 0.9966], ["Si", 0.963, 0.7609, 0.004], ["Si", 0.2731, 0.4897, 0.0028], ["Si", 0.4675, 0.2686, 0.0004], ["Si", 0.7926, 0.991, 0.0017], ["Si", 0.4806, 0.7677, 0.9983], ["Si", 0.7703, 0.4799, 0.0017], ["O", 0.192, 0.3511, 0.6714], ["O", 0.7262, 0.4454, 0.5374], ["O", 0.6465, 0.0966, 0.7295], ["Ta", 0.1803, 0.7227, 0.7028], ["Si", 0.76, 0.0618, 0.9114], ["Ta", 0.6512, 0.5924, 0.5176], ["N", 0.1166, 0.3592, 0.7678], ["N", 0.9491, 0.6522, 0.565], ["Ta", 0.1805, 0.5132, 0.7972], ["O", 0.2832, 0.6562, 0.8221], ["N", 0.8383, 0.0454, 0.655], ["O", 0.3595, 0.455, 0.7867], ["Ta", 0.8126, 0.1543, 0.7086], ["Si", 0.4421, 0.8373, 0.674], ["N", 0.9073, 0.9999, 0.9015], ["N", 0.5197, 0.6961, 0.9522], ["N", 0.3624, 0.3682, 0.4595], ["Ta", 0.6233, 0.7312, 0.6224], ["O", 0.7052, 0.509, 0.7127], ["N", 0.1694, 0.9553, 0.9493], ["O", 0.0014, 0.2281, 0.9465], ["O", 0.1495, 0.5661, 0.7289], ["O", 0.5, 0.2177, 0.9506], ["N", 0.5791, 0.6677, 0.7849], ["Ta", 0.9208, 0.7341, 0.5134], ["O", 0.7585, 0.829, 0.6296], ["O", 0.2353, 0.2777, 0.542], ["Si", 0.2259, 0.9737, 0.897], ["Si", 0.0089, 0.9345, 0.7569], ["Ta", 0.6581, 0.6648, 0.7262], ["O", 0.5879, 0.6894, 0.5647], ["O", 0.8863, 0.8732, 0.4517], ["N", 0.9771, 0.7008, 0.9514], ["O", 0.9836, 0.4833, 0.9072], ["N", 0.3858, 0.3951, 0.9822], ["O", 0.15, 0.0967, 0.8814], ["Ta", 0.2232, 0.8501, 0.5252], ["Ta", 0.4071, 0.7338, 0.7944], ["Ta", 0.4398, 0.3141, 0.8035], ["N", 0.9819, 0.2874, 0.5268], ["O", 0.6118, 0.3445, 0.8093], ["O", 0.4538, 0.9423, 0.7103], ["Ta", 0.7135, 0.2032, 0.8232], ["O", 0.4668, 0.2326, 0.5242], ["Si", 0.6845, 0.705, 0.8255], ["N", 0.1594, 0.4437, 0.8494], ["N", 0.9683, 0.244, 0.7136], ["N", 0.529, 0.5466, 0.4825], ["O", 0.0274, 0.0671, 0.4777], ["O", 0.7476, 0.0812, 0.9625], ["N", 0.9896, 0.8683, 0.6239], ["N", 0.7555, 0.703, 0.4847], ["O", 0.4734, 0.7532, 0.8609], ["Ta", 0.5297, 0.9416, 0.8561], ["O", 0.2434, 0.0149, 0.531], ["O", 0.0019, 0.2444, 0.8379], ["O", 0.8848, 0.9854, 0.7321], ["Ta", 0.7855, 0.4396, 0.6584], ["N", 0.8655, 0.4064, 0.4534], ["N", 0.787, 0.1875, 0.8797], ["O", 0.239, 0.1891, 0.4727], ["O", 0.2651, 0.7382, 0.4814], ["O", 0.9365, 0.4864, 0.6779], ["Ta", 0.4227, 0.3469, 0.9192], ["O", 0.2331, 0.3225, 0.9222], ["Ta", 0.1008, 0.1622, 0.5236], ["O", 0.1395, 0.8605, 0.8793], ["Ta", 0.9903, 0.1642, 0.8899], ["Ta", 0.0652, 0.7258, 0.6024], ["O", 0.1897, 0.5528, 0.9654], ["O", 0.4047, 0.2796, 0.8613], ["O", 0.0126, 0.0779, 0.5706], ["O", 0.6906, 0.6336, 0.873], ["O", 0.0594, 0.8472, 0.515], ["O", 0.6715, 0.8503, 0.8339], ["Ta", 0.5038, 0.0497, 0.7573], ["Ta", 0.1738, 0.4728, 0.9077], ["O", 0.3699, 0.9777, 0.8842], ["O", 0.3753, 0.8719, 0.9876], ["O", 0.7134, 0.2443, 0.4821], ["O", 0.9285, 0.7392, 0.8718], ["O", 0.0867, 0.0561, 0.7711], ["O", 0.7889, 0.7665, 0.7105], ["Ta", 0.0783, 0.3992, 0.7058], ["N", 0.5835, 0.0806, 0.8191], ["N", 0.7479, 0.1336, 0.5608], ["O", 0.5622, 0.445, 0.9089], ["O", 0.4324, 0.909, 0.7981], ["O", 0.2231, 0.7657, 0.5773], ["O", 0.3832, 0.8895, 0.4424], ["O", 0.9994, 0.6147, 0.4756], ["O", 0.8421, 0.8828, 0.5475], ["Ta", 0.6142, 0.1425, 0.5151], ["O", 0.2997, 0.8, 0.6664], ["O", 0.1094, 0.6445, 0.6523], ["N", 0.9037, 0.8946, 0.982], ["O", 0.9754, 0.864, 0.8006], ["O", 0.5008, 0.8627, 0.6266], ["Si", 0.3357, 0.2769, 0.504], ["O", 0.8148, 0.6774, 0.8021], ["Ta", 0.8257, 0.3046, 0.5502], ["Ta", 0.5117, 0.6188, 0.9018], ["Ta", 0.0128, 0.2165, 0.7753], ["O", 0.843, 0.3574, 0.607], ["O", 0.0446, 0.6294, 0.8041], ["Ta", 0.8675, 0.0032, 0.5877], ["O", 0.873, 0.3747, 0.9925], ["O", 0.6957, 0.5682, 0.6312], ["O", 0.7594, 0.5511, 0.955], ["O", 0.6336, 0.9866, 0.9014], ["O", 0.32, 0.7348, 0.7435], ["O", 0.73, 0.2875, 0.6805], ["N", 0.4066, 0.1884, 0.7634], ["Si", 0.9481, 0.7286, 0.819], ["Ta", 0.8878, 0.8849, 0.6753], ["N", 0.8281, 0.1918, 0.7785], ["Ta", 0.0123, 0.8696, 0.9241], ["Ta", 0.8741, 0.6083, 0.9141], ["N", 0.567, 0.018, 0.4803], ["N", 0.541, 0.712, 0.6838], ["O", 0.3502, 0.5305, 0.9014], ["N", 0.0562, 0.8409, 0.7163]]}, "structure_after_r2scan": {"lattice_angstrom": [[10.88, 0.0, 0.0], [0.0, 10.88, 0.0], [0.0, 0.0, 31.398]], "sites_fractional": [["Si", 0.9783, 0.9907, 0.4343], ["Si", 0.2678, 0.2698, 0.4255], ["Si", 0.9665, 0.5079, 0.4362], ["Si", 0.2852, 0.7764, 0.4295], ["Si", 0.493, 0.9838, 0.4312], ["Si", 0.7749, 0.2944, 0.4343], ["Si", 0.4661, 0.4754, 0.4374], ["Si", 0.7754, 0.773, 0.4327], ["Si", 0.1148, 0.3884, 0.3941], ["Si", 0.3842, 0.1286, 0.3874], ["Si", 0.1256, 0.8804, 0.3925], ["Si", 0.3752, 0.6192, 0.3901], ["Si", 0.6176, 0.3794, 0.3926], ["Si", 0.8687, 0.1327, 0.3926], ["Si", 0.6286, 0.8738, 0.3896], ["Si", 0.8727, 0.633, 0.3864], ["Si", 0.0007, 0.2525, 0.3484], ["Si", 0.2509, 0.002, 0.3469], ["Si", 0.0047, 0.7548, 0.3463], ["Si", 0.2458, 0.4994, 0.347], ["Si", 0.5061, 0.254, 0.3453], ["Si", 0.7516, 0.0035, 0.347], ["Si", 0.5023, 0.7461, 0.3468], ["Si", 0.7453, 0.5013, 0.3469], ["Si", 0.125, 0.125, 0.3032], ["Si", 0.375, 0.375, 0.3032], ["Si", 0.125, 0.625, 0.3032], ["Si", 0.375, 0.875, 0.3032], ["Si", 0.625, 0.125, 0.3032], ["Si", 0.875, 0.375, 0.3032], ["Si", 0.625, 0.625, 0.3032], ["Si", 0.875, 0.875, 0.3032], ["Si", 0.0, 0.0, 0.2599], ["Si", 0.25, 0.25, 0.2599], ["Si", 0.0, 0.5, 0.2599], ["Si", 0.25, 0.75, 0.2599], ["Si", 0.5, 0.0, 0.2599], ["Si", 0.75, 0.25, 0.2599], ["Si", 0.5, 0.5, 0.2599], ["Si", 0.75, 0.75, 0.2599], ["Si", 0.125, 0.375, 0.2166], ["Si", 0.375, 0.125, 0.2166], ["Si", 0.125, 0.875, 0.2166], ["Si", 0.375, 0.625, 0.2166], ["Si", 0.625, 0.375, 0.2166], ["Si", 0.875, 0.125, 0.2166], ["Si", 0.625, 0.875, 0.2166], ["Si", 0.875, 0.625, 0.2166], ["Si", 0.0, 0.25, 0.1733], ["Si", 0.25, 0.0, 0.1733], ["Si", 0.0, 0.75, 0.1733], ["Si", 0.25, 0.5, 0.1733], ["Si", 0.5, 0.25, 0.1733], ["Si", 0.75, 0.0, 0.1733], ["Si", 0.5, 0.75, 0.1733], ["Si", 0.75, 0.5, 0.1733], ["Si", 0.125, 0.125, 0.1299], ["Si", 0.375, 0.375, 0.1299], ["Si", 0.125, 0.625, 0.1299], ["Si", 0.375, 0.875, 0.1299], ["Si", 0.625, 0.125, 0.1299], ["Si", 0.875, 0.375, 0.1299], ["Si", 0.625, 0.625, 0.1299], ["Si", 0.875, 0.875, 0.1299], ["Si", 0.005, 0.9979, 0.0868], ["Si", 0.2474, 0.2459, 0.0857], ["Si", 0.0043, 0.4962, 0.0862], ["Si", 0.2538, 0.7445, 0.0882], ["Si", 0.501, 0.9992, 0.0841], ["Si", 0.75, 0.2521, 0.0863], ["Si", 0.5026, 0.4993, 0.0859], ["Si", 0.7436, 0.7533, 0.0869], ["Si", 0.1258, 0.3692, 0.0405], ["Si", 0.3637, 0.116, 0.0407], ["Si", 0.126, 0.8609, 0.0451], ["Si", 0.3779, 0.6257, 0.0435], ["Si", 0.6226, 0.372, 0.0407], ["Si", 0.8835, 0.1305, 0.0453], ["Si", 0.6267, 0.8739, 0.0384], ["Si", 0.8664, 0.6195, 0.0476], ["Si", 0.9743, 0.2699, 0.9958], ["Si", 0.2596, 0.9614, 0.9982], ["Si", 0.968, 0.762, 0.0062], ["Si", 0.2708, 0.4831, 0.0021], ["Si", 0.4703, 0.2663, 0.0019], ["Si", 0.7833, 0.9908, 0.0035], ["Si", 0.4774, 0.764, 0.9966], ["Si", 0.7705, 0.4831, 0.0008], ["O", 0.1746, 0.324, 0.668], ["O", 0.7254, 0.4435, 0.5336], ["O", 0.6321, 0.0765, 0.7273], ["Ta", 0.1677, 0.6986, 0.7015], ["Si", 0.7523, 0.0508, 0.9111], ["Ta", 0.6493, 0.5905, 0.5148], ["N", 0.1011, 0.3336, 0.7655], ["N", 0.946, 0.6467, 0.5631], ["Ta", 0.1637, 0.4841, 0.7966], ["O", 0.2635, 0.631, 0.8197], ["N", 0.8227, 0.0233, 0.6516], ["O", 0.3429, 0.4255, 0.7876], ["Ta", 0.7956, 0.1315, 0.7054], ["Si", 0.4315, 0.813, 0.6739], ["N", 0.904, 0.9963, 0.9038], ["N", 0.5151, 0.693, 0.95], ["N", 0.3621, 0.3659, 0.4575], ["Ta", 0.6095, 0.7068, 0.6213], ["O", 0.6932, 0.4854, 0.7114], ["N", 0.1762, 0.9817, 0.9518], ["O", 0.9946, 0.2268, 0.9451], ["O", 0.1457, 0.5377, 0.7255], ["O", 0.5035, 0.2101, 0.9525], ["N", 0.5511, 0.6514, 0.7819], ["Ta", 0.9202, 0.7301, 0.5116], ["O", 0.7502, 0.7923, 0.6298], ["O", 0.2352, 0.2747, 0.5398], ["Si", 0.2206, 0.9789, 0.8978], ["Si", 0.9908, 0.9073, 0.7543], ["Ta", 0.6487, 0.641, 0.726], ["O", 0.58, 0.6782, 0.5626], ["O", 0.8837, 0.8754, 0.4498], ["N", 0.9889, 0.7118, 0.9514], ["O", 0.9904, 0.4768, 0.9142], ["N", 0.3829, 0.3861, 0.9821], ["O", 0.1363, 0.0922, 0.8783], ["Ta", 0.2211, 0.8446, 0.5235], ["Ta", 0.3857, 0.7209, 0.795], ["Ta", 0.4317, 0.2902, 0.8037], ["N", 0.9825, 0.282, 0.5256], ["O", 0.6033, 0.3282, 0.8065], ["O", 0.4394, 0.9213, 0.7091], ["Ta", 0.7032, 0.1871, 0.8208], ["O", 0.4661, 0.2277, 0.5217], ["Si", 0.6595, 0.6868, 0.8209], ["N", 0.1359, 0.4227, 0.8494], ["N", 0.9531, 0.221, 0.7112], ["N", 0.5276, 0.55, 0.4791], ["O", 0.027, 0.0661, 0.4762], ["O", 0.7347, 0.0695, 0.9619], ["N", 0.9833, 0.8554, 0.6226], ["N", 0.7551, 0.7035, 0.4829], ["O", 0.4495, 0.7467, 0.8592], ["Ta", 0.5188, 0.9265, 0.855], ["O", 0.2419, 0.0093, 0.529], ["O", 0.9779, 0.2296, 0.8338], ["O", 0.8704, 0.9627, 0.7284], ["Ta", 0.7718, 0.417, 0.6561], ["N", 0.865, 0.4043, 0.452], ["N", 0.7762, 0.1737, 0.8782], ["O", 0.2391, 0.1859, 0.4706], ["O", 0.2625, 0.7328, 0.4794], ["O", 0.9235, 0.4642, 0.6761], ["Ta", 0.4227, 0.3322, 0.9201], ["O", 0.2347, 0.3073, 0.9213], ["Ta", 0.1023, 0.158, 0.5223], ["O", 0.1342, 0.8588, 0.8866], ["Ta", 0.9776, 0.1622, 0.8884], ["Ta", 0.0636, 0.7149, 0.6011], ["O", 0.1897, 0.5426, 0.9632], ["O", 0.4047, 0.2614, 0.8622], ["O", 0.0191, 0.0702, 0.57], ["O", 0.6574, 0.6162, 0.8664], ["O", 0.0581, 0.8442, 0.5113], ["O", 0.6538, 0.8331, 0.8293], ["Ta", 0.4889, 0.0303, 0.7558], ["Ta", 0.1755, 0.4576, 0.9071], ["O", 0.3629, 0.9777, 0.8827], ["O", 0.3753, 0.8714, 0.9853], ["O", 0.7163, 0.2403, 0.4819], ["O", 0.9064, 0.6933, 0.864], ["O", 0.0682, 0.028, 0.7696], ["O", 0.779, 0.7429, 0.7097], ["Ta", 0.0648, 0.3765, 0.703], ["N", 0.5743, 0.0664, 0.8166], ["N", 0.7512, 0.1277, 0.5578], ["O", 0.5558, 0.439, 0.9111], ["O", 0.4176, 0.8985, 0.7974], ["O", 0.2183, 0.7608, 0.5755], ["O", 0.3789, 0.8899, 0.4417], ["O", 0.9993, 0.6122, 0.474], ["O", 0.8419, 0.8777, 0.5477], ["Ta", 0.613, 0.1353, 0.5133], ["O", 0.2897, 0.7727, 0.6652], ["O", 0.0988, 0.6239, 0.6496], ["N", 0.9034, 0.8985, 0.9866], ["O", 0.9536, 0.8316, 0.7967], ["O", 0.4914, 0.8406, 0.6269], ["Si", 0.3355, 0.2738, 0.5018], ["O", 0.7855, 0.6528, 0.7944], ["Ta", 0.8231, 0.3006, 0.5456], ["Ta", 0.5018, 0.6095, 0.9006], ["Ta", 0.9975, 0.1905, 0.7726], ["O", 0.8339, 0.3462, 0.6037], ["O", 0.0211, 0.5961, 0.7956], ["Ta", 0.8694, 0.0025, 0.5857], ["O", 0.8691, 0.375, 0.9901], ["O", 0.6738, 0.5403, 0.6298], ["O", 0.761, 0.558, 0.9544], ["O", 0.6308, 0.9703, 0.8981], ["O", 0.2974, 0.7257, 0.7441], ["O", 0.7154, 0.2624, 0.6755], ["N", 0.391, 0.1678, 0.7623], ["Si", 0.9236, 0.6928, 0.8121], ["Ta", 0.8745, 0.8612, 0.672], ["N", 0.8125, 0.1681, 0.7743], ["Ta", 0.0184, 0.8902, 0.9342], ["Ta", 0.8899, 0.6085, 0.9172], ["N", 0.569, 0.013, 0.4778], ["N", 0.5304, 0.6889, 0.684], ["O", 0.3439, 0.5174, 0.8976], ["N", 0.0414, 0.8158, 0.7138]]}, "definitions": "The barrier for holes is the channel's valence edge less the insulator's, and that for electrons is the insulator's conduction edge less the channel's. By our own rule, the glass's valence edge passes over one filled level for every 20 anions, which in oxides usually puts it 0.2 to 0.7 eV under the highest, and with nitrogen can put it further. Its conduction edge passes over up to as many empty levels that are spread over fewer than ten atoms.", "run_times": ["r²SCAN and HSE06 on the channel's crystal in our DFT code (8 atoms): 26 s on 16 vCPUs (Intel Xeon).", "melt, quench and vibrations of the glass with PET-MAD, 6 runs (108 atoms): 2,252 to 3,412 s each on 4 vCPUs (AMD EPYC).", "r²SCAN relaxation of the glass in our DFT code, 6 runs (108 atoms): 176 to 829 s each on 16 vCPUs (AMD EPYC, Intel Xeon).", "levels of the glass in our DFT code, once with HSE06 and twice with dielectric-dependent PBE0, 6 runs (108 atoms): 204 to 554 s each on 16 vCPUs (AMD EPYC, Intel Xeon).", "melt and quench of the insulator on the channel with PET-MAD, 10 runs (210 atoms): 509 to 2,098 s each on 16 vCPUs (AMD EPYC, Intel Xeon).", "r²SCAN relaxation of the stack in our DFT code, 10 runs (210 atoms): 79 to 301 s each on 16 vCPUs (AMD EPYC, Intel Xeon)."]}